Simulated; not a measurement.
{"formula": "YZrZn4", "space_group": "F-43m", "property": "a calculation that gave no result", "of": {"calculation": "magnetocrystalline anisotropy", "settings": {"functional": "r2SCAN", "self-consistent": false}}, "method": {"name": "magnetocrystalline anisotropy, for the crystal as relaxed in r²SCAN", "program": "dft"}, "notes": ["The remaining notes are on the crystal's structure and ground state.", "r²SCAN can give a metal moments that are too large, or that the real one lacks, and can choose the wrong order."], "caution": "The crystal's structure or ground state is in some doubt; see the notes after the results.", "structure": {"cell": {"a": 7.527}, "sites": [["Y", "4a", 0, 0, 0], ["Zr", "4c", 0.25, 0.25, 0.25], ["Zn", "16e", 0.6242, 0.6242, 0.6242]], "relaxed_in": "r²SCAN", "starting_structure": "a calculated one from the Alexandria database"}, "ground_state": {"method": "r²SCAN", "program": "dft", "energy_above_hull_meV_per_atom": 92, "magnetic_order": "ferromagnetic", "kind_of_order_is_decided_in_this_method": false}, "notes_on_the_results": {"notes": ["No orbital moments are given, since the spins' response to spin–orbit coupling could not be solved. By its cubic symmetry the crystal has no anisotropy of second order.", "The remaining notes are on the crystal's structure and ground state.", "The magnetic order is undecided, since the lowest states are too close to rank with confidence."]}, "run_times": {"this_calculation": ["r²SCAN single point with force-theorem magnetic anisotropy, stopped by an error (6 atoms, 7×7×7 k-mesh, spin-polarised): 10 s on 16 vCPUs (Intel Xeon)."]}}